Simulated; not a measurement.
{"formula": "C30H30CoF6N6O2", "space_group": "P-1", "property": "effective masses", "method": {"name": "r²SCAN+rVV10 without spin–orbit coupling or phonons, as the bare bands' conductivity masses, averaged over each edge's carriers at 300 K", "program": "The DFT code and BoltzTraP2 26.3.1"}, "notes": ["A carrier's mass is the harmonic mean over directions.", "The distance to the next band is the least at one k-point, among the states within 0.1 eV of the edge.", "A density-of-states mass is that of one band with both spins which would hold as many carriers.", "The moments are held in their order, which a real crystal may have lost at 300 K. Another order, even of nearly the same energy, can halve or double a heavy mass.", "Values are capped at 50 mₑ. A heavier mass is only rough, and the interpolation's noise can make it far too light.", "Coordinates of k are in the reciprocal axes of the conventional cell.", "The remaining notes are on the crystal's structure and ground state.", "Without a U, the gap in r²SCAN+rVV10 of a compound with moments on an open d shell can be several times too narrow.", "r²SCAN+rVV10 can choose the wrong magnetic order, or give one to a crystal that really has none."], "caution": "Some of these results are doubtful; see the notes after them.", "values": {"electron_mass_mₑ": 38, "electron_masses_by_direction_mₑ": {"at 2° from b": 14, "at 24° from the normal to the bc plane": "over 50", "at 17° from [101]": "over 50"}, "electron_density_of_states_mass_mₑ": 8.0, "effective_density_of_conduction_states_at_300_K_per_cm3": 5.7e+20, "conduction_bottom_at": "Γ", "distance_to_the_next_conduction_band_of_its_spin_eV": 0.54, "distance_to_the_conduction_bottom_of_the_other_spin_eV": 0.53, "hole_mass_mₑ": "over 50", "hole_masses_by_direction_mₑ": {"along b": "over 50", "at 8° from a": "over 50", "at 3° from the normal to the ab plane": "over 50"}, "hole_density_of_states_mass_mₑ": 13, "effective_density_of_valence_states_at_300_K_per_cm3": 1.1e+21, "valence_top_at": "zone-boundary point k = (0, 0.5, 0.5)", "distance_to_the_next_valence_band_of_its_spin_eV": 0.11, "distance_to_the_valence_top_of_the_other_spin_eV": 0.33}, "structure": {"cell": {"a": 8.199, "b": 9.026, "c": 10.782, "alpha": 72.71, "beta": 69.93, "gamma": 81.97}, "sites": [["N", "2i", 0.1047, 0.2249, 0.9527], ["N", "2i", 0.2175, 0.9362, 0.845], ["N", "2i", 0.3652, 0.2264, 0.4419], ["H", "2i", 0.0719, 0.5369, 0.279], ["H", "2i", 0.066, 0.918, 0.733], ["H", "2i", 0.1115, 0.5962, 0.7617], ["H", "2i", 0.1053, 0.296, 0.5073], ["H", "2i", 0.141, 0.1173, 0.4635], ["H", "2i", 0.1859, 0.2949, 0.3328], ["H", "2i", 0.24, 0.1302, 0.0874], ["H", "2i", 0.2735, 0.3226, 0.6072], ["H", "2i", 0.3094, 0.6158, 0.8855], ["H", "2i", 0.3032, 0.8273, 0.5561], ["H", "2i", 0.3766, 0.3746, 0.0542], ["H", "2i", 0.3951, 0.9551, 0.9355], ["H", "2i", 0.3501, 0.1245, 0.2352], ["H", "2i", 0.434, 0.1721, 0.6229], ["H", "2i", 0.4939, 0.3578, 0.5089], ["Co", "1a", 0, 0, 0], ["C", "2i", 0.0495, 0.6474, 0.2113], ["C", "2i", 0.0673, 0.3541, 0.8615], ["C", "2i", 0.1332, 0.7709, 0.2063], ["C", "2i", 0.1436, 0.4955, 0.8354], ["C", "2i", 0.1977, 0.9027, 0.7377], ["C", "2i", 0.2142, 0.2376, 0.0172], ["C", "2i", 0.2519, 0.742, 0.2939], ["C", "2i", 0.1905, 0.2334, 0.4358], ["C", "2i", 0.2537, 0.5063, 0.9038], ["C", "2i", 0.2899, 0.3735, 0.998], ["C", "2i", 0.3309, 0.852, 0.6387], ["C", "2i", 0.3803, 0.9247, 0.85], ["C", "2i", 0.3938, 0.2716, 0.5511], ["C", "2i", 0.5013, 0.8326, 0.6471], ["C", "2i", 0.5229, 0.8774, 0.7552], ["O", "2i", 0.1296, 0.9134, 0.1382], ["F", "2i", 0.2047, 0.8383, 0.3774], ["F", "2i", 0.2532, 0.5966, 0.376], ["F", "2i", 0.4176, 0.7721, 0.2156]], "relaxed_in": "r²SCAN+rVV10", "starting_structure": "a measured one from the Crystallography Open Database"}, "ground_state": {"method": "r²SCAN+rVV10", "program": "dft", "energy_above_hull_meV_per_atom": 278, "magnetic_order": "ferromagnetic", "kind_of_order_is_decided_in_this_method": false}, "notes_on_the_results": {"notes": ["Electrons, whose edge lies at Γ: 14.5 mₑ at 2° from b, 140 at 24° from the normal to the bc plane and 280 at 17° from [101], with a harmonic mean of 37.8. Their density-of-states mass, that of one band with both spins which would hold as many carriers as all their valleys do, is 8.01 mₑ. At the edge's own wavevector, the next band of its spin lies 0.54 eV higher. Among the states within 0.1 eV of the edge, that vertical distance is no smaller. The other spin's edge lies about 0.53 eV higher.", "The valence band comes within 0.02 eV of its top at Γ too.", "Holes, whose edge lies at the zone-boundary point k = (0, 0.5, 0.5): 180 mₑ along b, 3000 at 8° from a and 40000 at 3° from the normal to the ab plane, with a harmonic mean of 500. Their band comes within 0.02 eV of that edge at Γ, where the gap counts as direct. Their density-of-states mass, that of one band with both spins which would hold as many carriers as all their valleys do, is 12.7 mₑ. At the edge's own wavevector, the next band of its spin lies 0.17 eV lower. Among the states within 0.1 eV of the edge, that vertical distance falls to about 0.11 eV. The other spin's edge lies about 0.33 eV lower.", "HSE06 puts a band edge in another valley, so the masses may differ from these.", "HSE06 puts the conduction bottom in the other spin, so the electrons' masses may differ from these.", "The gap of these bands, 1.50 eV, is well under HSE06's, 3.56, but HSE06 can overstate the gaps of such compounds, so either may be the nearer.", "The remaining notes are on the crystal's structure and ground state.", "The crystal's relaxation moved far from the starting structure.", "Its volume ends 9% smaller and its cell's a ends 7% shorter than in the measured structure from which it began. The calculation leaves out thermal and zero-point expansion.", "The magnetic order is undecided, since the lowest states are too close to rank with confidence. The spins lie 8.2 Å or more apart and hardly couple, so they would be paramagnetic at all but the lowest temperatures."], "on_the_method": {"known_error": "We have no test on magnets or on crystals of molecules or on bands as narrow as its electrons' and holes', whose masses depend strongly on the functional, and whose real carriers often hop as small polarons."}}, "run_times": {"this_property": ["r²SCAN+rVV10 single point with band energies, 4 runs (75 atoms, 64 k-points, spin-polarised): from 71 s (bands at 42 k-points) to 8.9 min (bands at 320 k-points) on 16 vCPUs, summing to 16 min.", "BoltzTraP2, band interpolation and Boltzmann transport (75 atoms, 5 bands, 49 irreducible k-points): 3 s on 4 vCPUs (AMD EPYC).", "Together these used 4.1 vCPU-hours."]}}